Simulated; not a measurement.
{"formula": "RbK2Tl3Br6", "space_group": "C2/m", "property": "refractive index and optical absorption", "method": {"name": "r²SCAN+rVV10 by independent particles, moved to HSE06's gap, without excitons, local fields, phonons or spin–orbit coupling", "program": "dft", "known_error": "In our tests on 54 crystals with direct gaps over 1.2 eV, it missed the refractive index measured below the gap by 3% on average, while Abbe numbers were about a quarter too high, and absorption near the edge was often only half the measured."}, "notes": ["If p, d or f levels of Tl form a band edge, spin–orbit coupling mixes them, which can shrink the spread between polarisations.", "The onsets share the error of HSE06's gap. In our tests on ten halides of Tl or Pb, HSE06 without spin–orbit coupling missed the measured gap by 0.3 eV on average, either way.", "In our tests on five halides of Tl or Pb, HSE06's gap with the coupling was 0.4 to 1.0 eV narrower than the measured one.", "Coordinates of k are in the reciprocal axes of the conventional cell.", "The remaining notes are on the crystal's structure and ground state.", "Without spin–orbit coupling, the gap in r²SCAN+rVV10 of a halide of Tl or Pb is typically about 10% too narrow.", "With spin–orbit coupling a gap in r²SCAN+rVV10 is usually too narrow, so it needn't be nearer the real one than the gap without."], "caution": "Some of these results are doubtful; see the notes after them.", "values": {"refractive_index_at_long_wavelengths": 1.88, "electronic_permittivity": 3.52, "refractive_index_at_589_nm": 1.93, "birefringence_at_long_wavelengths": 0.004, "birefringence_at_589_nm": 0.005, "abbe_number": 21, "onset_of_direct_absorption_at_1_per_μm_eV": 4.28, "onset_above_band_gap_eV": 0.17, "onset_of_direct_absorption_at_10_per_μm_eV": 4.89, "direct_absorption_at_589_nm_per_μm": 0, "efficiency_of_an_ideal_solar_cell_0.5_μm_thick_by_direct_absorption_percent": 0.0}, "structure": {"cell": {"a": 20.451, "b": 4.672, "c": 9.407, "beta": 103.56}, "sites": [["Rb", "2a", 0, 0, 0], ["K", "4i", 0.3319, 0, 0.6637], ["Tl", "2c", 0, 0, 0.5], ["Tl", "4i", 0.3344, 0, 0.1678], ["Br", "4i", 0.1682, 0, 0.5815], ["Br", "4i", 0.1703, 0, 0.0916], ["Br", "4i", 0.4959, 0, 0.7433]], "relaxed_in": "r²SCAN+rVV10", "starting_structure": "a calculated one from the Alexandria database"}, "ground_state": {"method": "r²SCAN+rVV10", "program": "dft", "energy_above_hull_meV_per_atom": 22, "magnetic_order": "none"}, "notes_on_the_results": {"notes": ["Every transition is moved up by 0.51 eV, which makes the least direct gap 4.11 eV, as in HSE06. That is also its band gap.", "The transition across r²SCAN+rVV10's least direct gap, at the zone-boundary point k = (1, 0, −0.5), is allowed: its Kane energy 2|p|²/m is 1.32 eV, as a mean over polarisations.", "Some polarisation reaches 1 per μm at 4.13 eV, and at 4.73 eV all of them do, a spread of 0.59 eV. The first polarisation lies at 35° from c and the last along b, 90° apart.", "Up to 11 eV, the mean ε₂, smoothed by 0.1 eV, has peaks of 7.4 at 6.5 eV, 6.1 at 7.4 eV and 3.3 at 8.9 eV.", "Spin–orbit coupling, which is left out, narrows the least direct gap by 0.22 eV, and may move the onsets by as much."]}, "run_times": {"this_property": ["HSE06 single point with band energies (12 atoms, 15 k-points, bands at 8 k-points): 23 s on 16 vCPUs (Intel Xeon).", "r²SCAN+rVV10 single point with independent-particle optics (12 atoms, 36 k-points, 129 bands, k·p interpolation between the k-points): 1.9 min on 4 vCPUs (Intel Xeon).", "r²SCAN+rVV10 single point with independent-particle optics (12 atoms, 36 k-points, 1 k-point for the optics, 35 empty bands): 49 s on 4 vCPUs (Intel Xeon).", "Together these used 17 vCPU-minutes."]}}